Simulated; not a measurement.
{"formula": "Th(C2O4)2·2H2O", "space_group": "C2/c", "property": "band gap", "method": {"name": "HSE06, without phonons or spin–orbit coupling, but for the values that name the coupling", "program": "dft"}, "notes": ["The change that spin–orbit coupling makes to the gap is from HSE06 made self-consistent with it.", "Coordinates of k are in the reciprocal axes of the conventional cell."], "values": {"band_gap_eV": 5.18, "gap_type": "indirect, but nearly direct", "valence_top_at": "Γ", "conduction_bottom_at": "zone-boundary point k = (1, 0, 0)", "least_direct_gap_eV": 5.21, "least_direct_gap_at": "Γ", "band_gap_with_spin_orbit_eV": 5.16, "least_direct_gap_with_spin_orbit_eV": 5.19}, "structure": {"cell": {"a": 9.95, "b": 8.611, "c": 9.644, "beta": 90.98}, "sites": [["Th", "4e", 0, 0.2455, 0.25], ["H", "8f", 0.196, 0.2522, 0.6452], ["H", "8f", 0.2083, 0.1284, 0.768], ["C", "8f", 0.0509, 0.4536, 0.5436], ["C", "8f", 0.0685, 0.0317, 0.9769], ["O", "8f", 0.0839, 0.3223, 0.4988], ["O", "8f", 0.0933, 0.484, 0.1526], ["O", "8f", 0.1074, 0.0145, 0.3598], ["O", "8f", 0.1289, 0.1217, 0.0571], ["O", "8f", 0.2476, 0.2848, 0.278]], "relaxed_in": "r²SCAN+rVV10", "starting_structure": "a measured one from the Crystallography Open Database"}, "ground_state": {"method": "r²SCAN+rVV10", "program": "dft", "energy_above_hull_meV_per_atom": 68, "band_gap_eV": 3.83, "band_gap_with_spin_orbit_eV": 3.82, "magnetic_order": "none"}, "notes_on_the_results": {"on_the_method": {"known_error": "In our tests on crystals other than halides to which it gave 4 to 6 eV, HSE06 missed 14 measured band gaps by 0.4 eV on average, nearly always too narrow, and 28 edges of absorption by as much, either way."}}, "run_times": {"this_property": ["HSE06 single point with band energies (38 atoms, 16 k-points, bands at 5 k-points): 42 s on 16 vCPUs (AMD EPYC).", "HSE06 single point (38 atoms, 8 k-points): 10 s on 16 vCPUs (AMD EPYC).", "HSE06+SOC single point (38 atoms, 8 k-points): 80 s on 16 vCPUs (AMD EPYC).", "Together these used 35 vCPU-minutes."]}}